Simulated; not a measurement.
{"formula": "Cu2ZnGeSe4", "space_group": "I-42m", "property": "surface energy and work function", "of": {"face": "(1 0 1)", "termination": "half a plane of Zn, with Se at 0.63 Å beneath it as cut"}, "method": {"name": "r²SCAN on a slab", "program": "dft", "known_error": "In our r²SCAN tests, work functions were 0.2 eV too low on average and up to 0.7 (37 faces of 16 crystals), and five elements' mean surface energies within 21% of measurement; compounds' are untested."}, "notes": ["The surface stress is rough: in our test on one face of a metal, it went from 0.8 to 1.9 N/m with the mesh and the thickness.", "The cut leaves half of one plane on each side, and a face that ends in a whole plane can have very different values.", "The cut breaks 5.7 Cu–Se (2.39 Å) and 5.7 Zn–Se (2.48 Å) bonds per nm², for the two new faces together.", "The slab is bare and stoichiometric. A learned potential (PET-OMat) chose its cut and starting positions, from which r²SCAN relaxed it. A reconstruction may have been missed, and no other thickness was tried.", "The remaining notes are on the crystal's structure and ground state.", "r²SCAN puts Cu's and Ag's filled d levels too high, so such a compound's gap is typically 0.6 to 1.1 eV too narrow, and can close."], "caution": "Some of these results are doubtful; see the notes after them.", "structure": {"cell": {"a": 5.578, "c": 11.192}, "sites": [["Cu", "4d", 0, 0.5, 0.25], ["Zn", "2a", 0, 0, 0], ["Ge", "2b", 0, 0, 0.5], ["Se", "8i", 0.245, 0.245, 0.3709]], "relaxed_in": "r²SCAN", "starting_structure": "a calculated one from the Materials Project", "slab": {"atoms": 48, "thickness_A": 15.0, "surface_cell": {"a": 5.58, "b": 12.51, "gamma": 90.0}}}, "values": {"surface_energy_J_per_m2": 0.54, "work_function_eV": null, "tensile_surface_stress_averaged_over_directions_N_per_m": -0.3, "outer_atoms_move_out_from_slab_middle_A": {"Zn": -1.48}}, "ground_state": {"method": "r²SCAN", "program": "dft", "energy_above_hull_meV_per_atom": 8, "magnetic_order": "none"}, "notes_on_the_results": {"notes": ["The crystal has next to no gap, but the slab has one of 0.80 eV, and its Fermi level is taken at the middle of that. So its levels are unreliable, and aren't given as values.", "Relaxing forms new Cu–Zn bonds of 2.62 Å.", "It moves Zn atoms by up to 1.5 Å, so the values are of a face that has rearranged, and may no longer end as it was cut.", "Another cut of this face gives 0.51 J/m², as the mean of its two sides."]}, "run_times": {"this_property": ["The learned potential PET-OMat, first guess at the structure, which DFT may not use (8 atoms): 11 s on 4 vCPUs (Intel Xeon).", "The learned potential PET-OMat, screening and relaxations of candidate slabs, 3 runs (at most 112 atoms): from 23 s (1 face) to 2.8 min (13 faces) on 16 vCPUs, summing to 4.1 min.", "r²SCAN relaxation in a fixed cell, 4 runs (cell with vacuum): from 1.9 min (24 atoms, 36 k-points, 4 steps) to 28 min (48 atoms, 24 k-points, 7 steps) on 16 vCPUs (AMD EPYC), summing to 43 min.", "r²SCAN single point, 6 runs: from 44 s (24 atoms, 64 k-points, cell with vacuum) to 32 min (48 atoms, 48 k-points, cell with vacuum) on 16 vCPUs, summing to 44 min.", "r²SCAN single point, 2 runs (8 atoms): 3.2 min (1,200 k-points) and 3.3 min (1,088 k-points) on 4 vCPUs (Intel Xeon).", "r²SCAN single point with band energies, 3 runs (cell with vacuum): from 4.8 min (24 atoms, 100 k-points, bands at 28 k-points) to 24 min (48 atoms, 48 k-points, bands at 17 k-points) on 16 vCPUs, summing to 44 min.", "Together these used 37 vCPU-hours.", "These runs were for 4 cuts of its faces together."]}}